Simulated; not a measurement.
{"formula": "Ca2Ag2US6", "space_group": "C2/m", "property": "effective masses", "method": {"name": "r²SCAN+rVV10 without spin–orbit coupling or phonons, as the bare bands' conductivity masses, averaged over each edge's carriers at 300 K", "program": "The DFT code and BoltzTraP2 26.3.1"}, "notes": ["A carrier's mass is the harmonic mean over directions.", "The distance to the next band is the least at one k-point, among the states within 0.1 eV of the edge.", "A density-of-states mass gives the effective density of states at 300 K, and can lie under the conductivity mass where a band isn't parabolic.", "Values are capped at 50 mₑ. A heavier mass is only rough, and the interpolation's noise can make it far too light.", "In reality an actinide's 5f bands are much changed by spin–orbit coupling and by correlation, which are left out, so the figures for any edge that is made of them are only a rough guide.", "Coordinates of k are in the reciprocal axes of the conventional cell.", "The remaining notes are on the crystal's structure and ground state.", "r²SCAN+rVV10 puts Cu's and Ag's filled d levels too high, so such a compound's gap is typically 0.6 to 1.1 eV too narrow, and can close.", "With spin–orbit coupling a gap in r²SCAN+rVV10 is usually too narrow, so it needn't be nearer the real one than the gap without."], "caution": "Some of these results are doubtful; see the notes after them.", "values": {"electron_mass_mₑ": 42, "electron_masses_by_direction_mₑ": {"at 4° from c": 17, "at 4° from the normal to the bc plane": "over 50", "along b": "over 50"}, "electron_density_of_states_mass_mₑ": 22, "effective_density_of_conduction_states_at_300_K_per_cm3": 2.6e+21, "conduction_bottom_at": "zone-boundary point k = (0.5, 0.5, −0.5)", "distance_to_the_next_conduction_band_eV": 0.3, "hole_mass_mₑ": 0.86, "hole_masses_by_direction_mₑ": {"at 11° from c": 0.4, "along b": 2.0, "at 11° from the normal to the bc plane": 2.1}, "hole_density_of_states_mass_mₑ": 1.2, "effective_density_of_valence_states_at_300_K_per_cm3": 3.4e+19, "valence_top_at": "zone-boundary point k = (0, 1, 0.5)", "distance_to_the_next_valence_band_eV": 0.67}, "structure": {"cell": {"a": 7.019, "b": 12.079, "c": 6.309, "beta": 103.18}, "sites": [["Ag", "4g", 0, 0.1276, 0], ["Ca", "4h", 0, 0.3321, 0.5], ["U", "2c", 0, 0, 0.5], ["S", "4i", 0.262, 0, 0.2759], ["S", "8j", 0.2043, 0.1547, 0.732]], "relaxed_in": "r²SCAN+rVV10", "starting_structure": "a calculated one from the Alexandria database"}, "ground_state": {"method": "r²SCAN+rVV10", "program": "dft", "energy_above_hull_meV_per_atom": 63, "magnetic_order": "none"}, "notes_on_the_results": {"notes": ["The conduction band comes within 0.02 eV of its bottom at the zone-boundary point k = (0, 1, 0.5) too.", "Electrons, whose edge lies at the zone-boundary point k = (0.5, 0.5, −0.5): 16.9 mₑ at 4° from c, 110 at 4° from the normal to the bc plane and 310 along b, with a harmonic mean of 42.3. Their band comes within 0.02 eV of that edge at the zone-boundary point k = (0, 1, 0.5), where the gap counts as direct. Their density-of-states mass, with all bands and valleys, is 22.3 mₑ. At the edge's own wavevector, the next band lies 0.44 eV higher. Among the states within 0.1 eV of the edge, that vertical distance falls to about 0.30 eV.", "With spin–orbit coupling the conduction bottom is at Γ, so the electrons' masses may differ from these.", "The gap of these bands, 0.51 eV, is well under HSE06's with spin–orbit coupling, 1.46, so their edges may be other states than the real ones, or have other shapes."], "on_the_method": {"known_error": "We have no test on bands as narrow as its electrons', whose masses depend strongly on the functional, and whose real carriers often hop as small polarons."}}, "run_times": {"this_property": ["r²SCAN+rVV10 single point with band energies, 5 runs (11 atoms, 96 k-points): from 8 s (bands at 76 k-points) to 29 s (bands at 320 k-points) on 16 vCPUs, summing to 1.7 min.", "BoltzTraP2, band interpolation and Boltzmann transport (11 atoms, 6 bands, 596 irreducible k-points): 12 s on 4 vCPUs (AMD EPYC).", "Together these used 28 vCPU-minutes."]}}